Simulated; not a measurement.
{"formula": "Ag5Zn2F12", "space_group": "C2/m", "property": "altermagnetism and spin splitting", "method": {"name": "r²SCAN", "program": "dft", "known_error": "Its classing of a given order agreed with a second analysis for all 137 antiferromagnets in our tests, so it is as sure as the calculated order and structure."}, "notes": ["These values belong to the calculated collinear order, which may well not be the real one, and another order would have others.", "The remaining notes are on the crystal's structure and ground state.", "r²SCAN can choose the wrong magnetic order, or give one to a crystal that really has none."], "caution": "The crystal's structure or ground state is in some doubt; see the notes after the results.", "values": {"is_altermagnet": false, "largest_spin_moment_within_a_sphere_μB": 0.46}, "structure": {"cell": {"a": 12.409, "b": 6.036, "c": 7.321, "beta": 104.73}, "sites": [["Ag", "2a", 0, 0, 0], ["Ag", "4i", 0.2925, 0, 0.6526], ["Ag", "4i", 0.3297, 0, 0.1276], ["Zn", "4h", 0, 0.2434, 0.5], ["F", "4i", 0.0391, 0, 0.3457], ["F", "4i", 0.4757, 0, 0.6664], ["F", "8j", 0.1331, 0.2405, 0.0442], ["F", "8j", 0.1634, 0.2683, 0.6477]], "relaxed_in": "r²SCAN", "starting_structure": "a calculated one from the Alexandria database"}, "ground_state": {"method": "r²SCAN", "program": "dft", "energy_above_hull_meV_per_atom": 32, "magnetic_order": "antiferromagnetic", "kind_of_order_is_decided_in_this_method": false}, "notes_on_the_results": {"notes": ["In the calculated order, spins are opposed in all of the Ag3–Ag3 pairs at 3.83 Å and in all of the Ag1–Ag3 pairs at 3.93 Å. An element's sites are numbered as they come in the structure. The real crystal's pattern can be another.", "It isn't an altermagnet, since a translation takes one spin's atoms to the other's, which makes the two spins' bands the same at every k-point. None of the orders that were searched is one.", "The remaining notes are on the crystal's structure and ground state.", "The magnetic order is undecided, since the lowest states are too close to rank with confidence.", "Without a U, the gap in r²SCAN of a compound with moments on an open d shell can be several times too narrow."]}}